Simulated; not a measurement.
{"formula": "NaBiWMoO8", "space_group": "I-4", "property": "spin–orbit splittings at the band edges", "method": {"name": "r²SCAN with spin–orbit coupling", "program": "dft", "known_error": "In our tests on 11 semiconductors with no atom heavier than tellurium, r²SCAN's split-off energies were typically 5% under the measured ones (in Carrier and Wei, arXiv:cond-mat/0403409), while its gaps are usually too narrow, and its spin splittings have had only one test against measurement (Sakano et al., arXiv:1205.3005)."}, "notes": ["The bands, and so the gap, were made self-consistent with spin–orbit coupling, with no atom moved.", "Coordinates of k are in the reciprocal axes of the conventional cell.", "The remaining notes are on the crystal's structure and ground state.", "With spin–orbit coupling a gap in r²SCAN is usually too narrow, so it needn't be nearer the real one than the gap without."], "structure": {"cell": {"a": 5.267, "c": 11.419}, "sites": [["Na", "2a", 0, 0, 0], ["Bi", "2c", 0, 0.5, 0.25], ["W", "2d", 0, 0.5, 0.75], ["Mo", "2b", 0, 0, 0.5], ["O", "8g", 0.1485, 0.237, 0.4128], ["O", "8g", 0.1554, 0.7417, 0.8336]], "relaxed_in": "r²SCAN", "starting_structure": "a calculated one from the Open Quantum Materials Database"}, "values": {"r²SCAN_gap_without_the_coupling_eV": 3.23, "r²SCAN_gap_with_the_coupling_eV": 2.75, "valence_top_at": "zone-boundary point k = (0.5, 0.5, 0.5)", "conduction_bottom_at": "near k = (0.36, 0.08, 0.01)", "valence_spin_splitting_meV": 14, "conduction_spin_splitting_meV": 460}, "measured": ["Measured on NaBiMoWO8 (alloy, I41/a): band gap 3.24 eV (optical absorption)."], "ground_state": {"method": "r²SCAN", "program": "dft", "energy_above_hull_meV_per_atom": 1, "magnetic_order": "none"}, "notes_on_the_results": {"notes": ["Without the coupling, neither edge is a threefold level that lies clear of the other bands, so no split-off energy is given.", "Spins at the valence edge: the band's two branches lie 14 meV apart, with their spins along [0 0 1]. The edge is a valley away from the k-points at which time reversal makes them meet, so it has no linear coefficient. Of such points the band comes nearest to the edge at the zone-boundary point k = (0.5, 0.5, 0), 19 meV lower, near which its branches part by 2αk, with α of 0.12 eV Å roughly along [1 −1 0], 0.07 roughly along [1 1 0], and under 0.05 at right angles to both.", "Spins at the conduction edge: the band's two branches lie 457 meV apart. The edge is a valley away from the k-points at which time reversal makes them meet, so it has no linear coefficient. Of such points the band comes nearest to the edge at the zone-boundary point k = (0.5, 0, 0.5), 175 meV higher, near which its branches part by 2αk, with α of 0.76 eV Å roughly along [3 −1 1], 0.26 roughly along [3 −1 −2], and next to nothing at right angles to both.", "The remaining notes are on the crystal's structure and ground state.", "Without spin–orbit coupling, a wide gap in r²SCAN of an oxide of Bi is typically within about 10% of the measured edge of absorption."]}, "run_times": {"this_property": ["r²SCAN+SOC single point with band energies (12 atoms, 75 k-points, with a search for the band edges over many further k-points): 30 s on 16 vCPUs (Intel Xeon)."]}}